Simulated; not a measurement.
{"material": "amorphous SiO₂/largely crystalline HfO₂ with an oxide layer of B, at 3.6×10¹⁴ cations/cm²", "family": "thinner and thicker dipole layers between amorphous silica and largely crystalline hafnia", "design": {"dopant": "B", "codopant": null, "share": 50, "cations": 4}, "added_cations_1e14_per_cm2": {"B": 3.63}, "method": "Learned potentials made this structure. NEP89 quenched the two films, and PET-MAD relaxed them, and then, with every mass set to 25 u, melted the middle of the stack at 5000 K, held it at 3200 K for 4.5 ps, cooled it to 1400 K in 9 ps and then to 100 K, and relaxed it. r²SCAN at 500 eV (PAW, Γ point, dipole correction) then relaxed it for up to 12 steps, towards 0.12 eV/Å. Atoms tagged 0 stayed where the potentials put them, and those tagged 2 moved as one body. The undoped stacks' and crystalline oxides' values were calculated beforehand in the DFT code, with the same PAW files. A threshold shift is the vacuum step of a blank, which is the same stack with a layer of HfO₂, less this stack's. The blank's layer has as many cations as this one. What HSE06 adds to the blank is taken from a blank with eight. No cell was tested for whether bonds still join the silica to the hafnia.", "check_against_measurements": "At this dose the method failed its check. With La, Al and Y, mean shifts from the blank were 0.165 V off, where predicting no shift gives 0.166, though the three came out in the measured order. From the stack with no layer, which wasn't the check's zero, they were 0.05 V off. The measured values were interpolated or scaled from other doses, and the other elements and quantities are unchecked at this one. No measured shift was compared for B.", "limits": "There is no silicon channel, gate metal or fixed charge, and the layer was put at the interface by hand. The potentials have no explicit long-range electrostatics. PET-MAD's energies favour large dipoles more than r²SCAN's do, so it probably exaggerates differences between layers. The slab's free faces can set its gap. The melt's height is fixed by an assumed volume for each oxide, which the added thickness mostly repeats.", "note": "This is one small glass. Its step scatters from glass to glass by 0.6 to 1.2 V, depending on the layer, so only the mean of many is a prediction. A state's shares are as the DFT code divides it among the atoms, and another division would give other shares.", "zero_of_the_shifts": "The blank only adds HfO₂ to HfO₂, which should shift nothing, yet its vacuum step lies 0.21 ± 0.05 V from that of the stack with no layer, for an unknown cause. So the zero of these shifts is unsure by about that much, and those from the blank were mostly more negative than the measured ones. This layer's mean shift is negative from the blank and positive from the stack with no layer, so the calculation doesn't show which way it moves a threshold.", "threshold_shift_of_all_cells_V": {"mean": -0.098, "standard_error": 0.08, "cells": 127, "mean_from_the_stack_with_no_layer": 0.111}, "r2SCAN": {"vacuum_step_hafnia_less_silica_eV": -0.712, "slab_gap_eV": 4.407, "highest_filled_state_shares": {"O": 0.95, "Si": 0.0, "Hf": 0.05, "B": 0.0}, "lowest_empty_state_shares": {"O": 0.39, "Si": 0.0, "Hf": 0.61, "B": 0.0}, "threshold_shift_V": -0.831, "largest_force_left_eV_per_angstrom": 0.075, "dopants": {"B": {"effective_coordination_number": 2.94, "oxygen_bond_angstrom": 1.374, "share_of_its_oxygens_on_Si": 0.4, "share_of_its_oxygens_on_Hf": 0.4}}, "Si_O_Si_bridges": 43, "oxygens_on_one_Si": 10, "O_O_bonds": 0}, "structure_from_the_learned_potentials": {"cell_angstrom": [10.5, 10.5, 28.0], "elements": "O Si Si Si O O O Si O O O O O O O Si O O Si Si O O Si O O Si O O Si O Si O Si O Si O O O Si O O O O O Si Si O O O Si O O O O Si O O Si O O O O O Si O Si O Si Si Si O O O O O Hf O Hf O O Hf Hf Hf Hf Hf O O O Hf O O O O Hf O Hf O O O O O O O O O O O O O Hf O Hf Hf O Hf Hf O O O O Hf Hf O O O Hf O O Hf O Hf Hf Hf O O O Hf O O O O Hf O O O B B B O O B O O O", "tags": "1110101001101010110001001000111010000111111011110110101010000101001110101111211111112121212222212212122212221221222111112111222111222211221221211111111111", "positions_angstrom": [[1.449, 0.755, 15.294], [6.51, 9.997, 10.301], [1.13, 10.31, 11.201], [6.634, 8.382, 7.584], [10.217, 5.05, 15.1], [3.826, 2.789, 8.899], [6.913, 2.981, 10.921], [9.465, 2.589, 8.351], [0.504, 2.255, 7.888], [7.114, 8.927, 16.949], [0.493, 9.028, 10.467], [0.215, 10.23, 7.845], [6.812, 9.345, 11.778], [9.564, 5.928, 6.164], [4.957, 0.002, 10.255], [0.152, 10.073, 6.21], [1.622, 5.428, 12.693], [6.127, 2.562, 14.317], [8.408, 1.641, 5.915], [4.251, 2.934, 7.359], [5.741, 6.997, 7.586], [1.208, 0.952, 10.057], [5.97, 5.375, 7.506], [7.142, 5.053, 6.443], [7.26, 5.483, 11.262], [5.689, 0.572, 6.177], [8.088, 7.968, 7.04], [10.138, 7.206, 8.475], [1.101, 5.167, 11.191], [2.4, 5.236, 15.203], [6.314, 4.422, 10.506], [8.391, 1.663, 7.55], [3.531, 3.358, 10.392], [6.766, 9.087, 9.026], [2.854, 0.858, 6.222], [1.548, 0.157, 5.55], [4.211, 0.313, 5.507], [2.064, 4.052, 10.519], [0.01, 7.559, 10.0], [8.813, 6.178, 13.183], [4.718, 4.389, 10.852], [8.817, 1.745, 12.355], [3.486, 7.052, 13.67], [4.683, 4.481, 7.06], [8.168, 1.973, 10.9], [6.121, 9.838, 13.145], [5.547, 8.567, 13.878], [9.351, 2.461, 9.934], [3.076, 2.492, 6.297], [8.744, 5.454, 14.61], [1.23, 6.555, 10.371], [6.43, 4.784, 8.942], [9.161, 7.258, 10.844], [9.149, 4.119, 7.955], [8.783, 5.893, 11.618], [2.651, 0.53, 7.833], [2.676, 10.073, 11.644], [9.586, 7.378, 6.941], [9.504, 0.503, 5.516], [8.792, 3.213, 5.516], [6.974, 1.133, 5.326], [3.552, 2.056, 11.351], [6.045, 9.573, 6.671], [3.991, 0.516, 11.46], [5.433, 1.809, 7.213], [8.686, 4.574, 6.461], [7.606, 0.649, 10.207], [4.253, 8.09, 14.685], [2.096, 6.274, 13.95], [1.196, 0.878, 8.467], [9.995, 4.822, 11.253], [10.424, 8.464, 6.044], [8.497, 2.654, 18.972], [1.675, 9.708, 17.4], [1.35, 2.313, 19.067], [7.873, 6.33, 17.507], [10.123, 1.179, 20.859], [3.078, 3.37, 18.558], [4.91, 7.809, 18.976], [8.068, 6.525, 15.609], [3.251, 0.559, 16.404], [10.317, 3.284, 18.23], [10.11, 8.865, 18.574], [6.129, 9.469, 18.546], [6.623, 4.958, 22.247], [7.556, 2.34, 16.174], [4.875, 8.91, 22.612], [4.893, 2.468, 19.041], [4.875, 7.542, 21.141], [3.244, 2.449, 16.824], [3.119, 3.707, 20.661], [6.623, 6.425, 20.853], [10.127, 3.707, 20.664], [10.123, 4.956, 22.25], [3.121, 1.178, 20.856], [8.083, 0.136, 16.387], [4.87, 3.66, 22.612], [1.376, 8.906, 22.613], [6.922, 0.286, 14.252], [10.122, 6.426, 20.857], [4.235, 10.071, 17.945], [1.375, 3.659, 22.624], [1.372, 0.849, 22.674], [8.373, 0.853, 22.673], [1.45, 4.547, 17.788], [8.37, 6.104, 22.671], [6.63, 3.705, 20.664], [4.874, 0.851, 22.666], [7.788, 4.155, 14.535], [4.874, 2.292, 21.14], [6.631, 8.955, 20.658], [0.843, 9.158, 15.554], [1.372, 7.541, 21.139], [1.372, 6.103, 22.671], [8.374, 7.543, 21.139], [0.687, 5.953, 16.557], [6.729, 0.776, 17.962], [2.571, 7.032, 17.06], [9.575, 9.916, 15.235], [9.519, 5.246, 17.74], [10.123, 10.203, 22.244], [3.03, 8.458, 18.471], [1.271, 7.767, 19.132], [4.954, 7.212, 15.875], [3.125, 6.427, 20.857], [6.626, 10.206, 22.243], [10.125, 8.955, 20.657], [9.342, 0.005, 17.898], [6.694, 2.853, 18.212], [8.414, 7.751, 18.97], [1.372, 2.294, 21.148], [8.375, 2.296, 21.146], [3.122, 10.202, 22.243], [8.378, 3.661, 22.623], [10.33, 7.808, 16.853], [6.693, 4.771, 17.548], [3.122, 4.955, 22.248], [6.627, 1.177, 20.854], [4.121, 5.007, 18.235], [4.875, 6.103, 22.674], [8.377, 8.909, 22.614], [3.909, 5.705, 16.501], [3.122, 8.954, 20.656], [1.051, 7.353, 14.588], [0.273, 0.346, 12.464], [5.889, 1.255, 14.64], [0.414, 1.702, 15.344], [7.214, 3.046, 15.017], [0.03, 2.329, 16.489], [10.217, 1.963, 14.176], [9.96, 1.337, 12.996], [4.942, 0.79, 15.431], [3.161, 9.199, 15.18], [4.922, 0.38, 12.777]]}, "structure_after_r2SCAN": {"cell_angstrom": [10.5, 10.5, 28.0], "elements": "O Si Si Si O O O Si O O O O O O O Si O O Si Si O O Si O O Si O O Si O Si O Si O Si O O O Si O O O O O Si Si O O O Si O O O O Si O O Si O O O O O Si O Si O Si Si Si O O O O O Hf O Hf O O Hf Hf Hf Hf Hf O O O Hf O O O O Hf O Hf O O O O O O O O O O O O O Hf O Hf Hf O Hf Hf O O O O Hf Hf O O O Hf O O Hf O Hf Hf Hf O O O Hf O O O O Hf O O O B B B O O B O O O", "tags": "1110101001101010110001001000111010000111111011110110101010000101001110101111211111112121212222212212122212221221222111112111222111222211221221211111111111", "positions_angstrom": [[1.304, 0.282, 15.455], [6.495, 9.886, 10.376], [1.101, 10.221, 11.182], [6.634, 8.382, 7.584], [10.156, 4.622, 15.23], [3.826, 2.789, 8.899], [6.936, 2.901, 10.866], [9.465, 2.589, 8.351], [0.504, 2.255, 7.888], [7.003, 8.438, 17.147], [0.484, 8.918, 10.471], [0.215, 10.23, 7.845], [6.678, 9.119, 11.82], [9.564, 5.928, 6.164], [4.963, -0.059, 10.304], [0.152, 10.073, 6.21], [1.533, 5.135, 12.764], [6.013, 2.166, 14.551], [8.408, 1.641, 5.915], [4.251, 2.934, 7.359], [5.741, 6.997, 7.586], [1.196, 0.883, 10.057], [5.97, 5.375, 7.506], [7.142, 5.053, 6.443], [7.26, 5.397, 11.283], [5.689, 0.572, 6.177], [8.088, 7.968, 7.04], [10.138, 7.206, 8.475], [1.08, 5.004, 11.223], [2.313, 4.792, 15.326], [6.327, 4.353, 10.495], [8.391, 1.663, 7.55], [3.556, 3.274, 10.421], [6.766, 9.087, 9.026], [2.854, 0.858, 6.222], [1.548, 0.157, 5.55], [4.211, 0.313, 5.507], [2.08, 3.938, 10.534], [-0.001, 7.439, 10.04], [8.792, 5.756, 13.29], [4.741, 4.306, 10.872], [8.858, 1.735, 12.4], [3.41, 6.611, 13.828], [4.683, 4.481, 7.06], [8.193, 1.891, 10.94], [5.978, 9.55, 13.214], [5.352, 8.261, 13.883], [9.339, 2.358, 9.918], [3.076, 2.492, 6.297], [8.685, 5.004, 14.716], [1.203, 6.415, 10.429], [6.43, 4.784, 8.942], [9.208, 7.098, 10.97], [9.149, 4.119, 7.955], [8.792, 5.704, 11.696], [2.651, 0.53, 7.833], [2.645, 9.985, 11.623], [9.586, 7.378, 6.941], [9.504, 0.503, 5.516], [8.792, 3.213, 5.516], [6.974, 1.133, 5.326], [3.599, 1.967, 11.375], [6.045, 9.573, 6.671], [3.974, 0.41, 11.507], [5.433, 1.809, 7.213], [8.686, 4.574, 6.461], [7.638, 0.498, 10.396], [4.151, 7.709, 14.791], [2.001, 5.861, 14.098], [1.196, 0.878, 8.467], [9.978, 4.648, 11.232], [10.424, 8.464, 6.044], [8.348, 2.148, 19.158], [1.564, 9.207, 17.562], [1.204, 1.828, 19.254], [7.752, 5.856, 17.615], [9.977, 0.64, 21.045], [2.938, 2.903, 18.723], [4.77, 7.307, 19.151], [7.96, 6.045, 15.714], [3.12, 0.062, 16.572], [10.168, 2.785, 18.412], [9.962, 8.328, 18.766], [5.993, 8.976, 18.731], [6.477, 4.419, 22.433], [7.468, 1.888, 16.364], [4.728, 8.371, 22.798], [4.75, 1.992, 19.225], [4.728, 7.003, 21.327], [3.07, 1.932, 17.023], [2.972, 3.169, 20.847], [6.476, 5.887, 21.039], [9.98, 3.168, 20.85], [9.976, 4.418, 22.436], [2.974, 0.64, 21.042], [7.963, -0.336, 16.585], [4.724, 3.122, 22.798], [1.229, 8.368, 22.799], [6.791, -0.1, 14.384], [9.976, 5.888, 21.043], [4.111, 9.564, 18.103], [1.228, 3.121, 22.81], [1.226, 0.31, 22.86], [8.226, 0.314, 22.859], [1.296, 4.051, 17.98], [8.223, 5.566, 22.857], [6.484, 3.166, 20.85], [4.728, 0.312, 22.852], [7.758, 3.678, 14.677], [4.727, 1.753, 21.326], [6.484, 8.416, 20.844], [0.7, 8.697, 15.732], [1.226, 7.002, 21.325], [1.225, 5.564, 22.857], [8.227, 7.005, 21.325], [0.592, 5.468, 16.741], [6.588, 0.292, 18.148], [2.479, 6.546, 17.211], [9.432, 9.468, 15.412], [9.385, 4.759, 17.863], [9.976, 9.665, 22.43], [2.895, 7.959, 18.653], [1.138, 7.243, 19.304], [4.866, 6.868, 16.0], [2.978, 5.888, 21.043], [6.479, 9.668, 22.429], [9.979, 8.417, 20.843], [9.21, -0.524, 18.093], [6.551, 2.381, 18.402], [8.287, 7.206, 19.149], [1.226, 1.755, 21.334], [8.228, 1.757, 21.332], [2.976, 9.664, 22.429], [8.232, 3.122, 22.809], [10.208, 7.313, 17.022], [6.573, 4.299, 17.681], [2.975, 4.417, 22.434], [6.48, 0.639, 21.04], [3.991, 4.509, 18.284], [4.728, 5.565, 22.86], [8.23, 8.371, 22.8], [3.854, 5.288, 16.578], [2.976, 8.416, 20.842], [0.96, 6.93, 14.738], [0.228, 0.225, 12.44], [5.772, 0.851, 14.838], [0.277, 1.232, 15.511], [7.143, 2.612, 15.212], [-0.125, 1.818, 16.673], [10.108, 1.57, 14.344], [9.922, 1.161, 13.062], [4.82, 0.351, 15.601], [3.024, 8.775, 15.291], [4.832, 0.159, 12.858]]}, "run_times": ["melt and quench of 2 cells with the learned potential PET-MAD, 64 runs (154 atoms): 2,157 to 5,452 s each on 4 vCPUs (AMD EPYC, Intel Xeon).", "r²SCAN relaxation, 128 runs (154 atoms): 102 to 802 s each on 16 vCPUs (AMD EPYC, Intel Xeon).", "HSE06 single point, 4 runs (154 atoms): 323 to 417 s each on 16 vCPUs (AMD EPYC)."]}